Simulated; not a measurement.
{"formula": "Ba2ZnGeO", "space_group": "P2_1/m", "property": "orbital make-up of the electronic states", "method": {"name": "r²SCAN+rVV10, with Löwdin's projections of the states", "program": "our DFT code", "known_error": "In our tests on 61 crystals, our DFT code and VASP agreed within 0.05 eV on a centre and 1 point on a share nine times in ten, but another choice of orbitals often changes a share by 10 to 60% of itself, and typically moves a centre by 0.1 eV, or by 0.3 for an early metal's d and 0.7 for a metal's p."}, "notes": ["Our DFT code projects the states on free atoms' orbitals, made orthogonal by Löwdin's method, and our own script averages over energy, so counts and shares are approximate.", "A shell's centre is the mean energy of the middle 80% of its filled states, over all its element's atoms, and its marks are the means around their 10% and 90% points. Its count includes its share of the bonds, so a formally empty shell has one too.", "What a shell has below the lowest energy that is counted, as in the 2s bands of N, O and F, is left out, so its count can be short.", "In our tests against measurement (in arXiv:1505.05245 and arXiv:2007.11150), r²SCAN put the d states of Zn and Cd 1.6 to 3.2 eV too high.", "Energies are from the valence-band top, and states are counted down to −12 eV, or −17 for Ba 5p, Zn 3d and Ge 4s. A shell may have gaps between its marks, so its centre is a mean and needn't be a level. Weight in a distant band can pull a mark far out, and the centre too.", "The shares of the highest filled and the lowest empty state are means over any states that are degenerate with them. Those within 0.3 eV can differ, since a flatter band nearby can outweigh that state.", "The rest of the states lies in shells that aren't named, such as most elements' outer s, or in no orbital, as between the atoms. Most metals' empty p shells aren't projected on, so their neighbours' counts and shares take in part of that weight.", "The empty d shell of Ba is projected on for the shares, and not for the counts.", "The d shell of Ba is wide enough to take in part of the neighbours' states, so its weight in the filled states can be too high.", "These states are calculated without spin–orbit coupling, which would split Ba 5p.", "The remaining notes are on the crystal's structure and ground state.", "The gap of an oxide of Zn, Cd, In or tetravalent Sn in r²SCAN+rVV10 is often half the real one."], "values": {"filled_shells": {"Ba 5p": {"electrons_per_atom": 5.9, "centre_eV": -13.64, "lower_mark_eV": -14.0, "upper_mark_eV": -13.2}, "Zn 3d": {"electrons_per_atom": 9.9, "centre_eV": -7.25, "lower_mark_eV": -7.5, "upper_mark_eV": -6.8}, "Ge 4s": {"electrons_per_atom": 1.7, "centre_eV": -7.73, "lower_mark_eV": -8.6, "upper_mark_eV": -4.5}, "Ge 4p": {"electrons_per_atom": 4.2, "centre_eV": -1.24, "lower_mark_eV": -3.5, "upper_mark_eV": -0.5}, "O 2p": {"electrons_per_atom": 5.3, "centre_eV": -3.79, "lower_mark_eV": -5.2, "upper_mark_eV": -2.7}}, "shares_within_0.3_eV_of_the_valence_band_top_percent": {"Ge 4p": 71, "Ba 5d": 15, "O 2p": 4, "Zn 3d": 2, "the rest": 7}, "shares_within_0.3_eV_of_the_conduction_band_bottom_percent": {"Ba 5d": 81, "Ge 4p": 5, "O 2p": 2, "the rest": 11}, "shares_of_the_highest_filled_state_percent": {"Ge 4p": 74, "Ba 5d": 9, "O 2p": 8, "Zn 3d": 2, "the rest": 7}, "shares_of_the_lowest_empty_state_percent": {"Ba 5d": 80, "O 2p": 3, "Ge 4p": 2, "the rest": 14}}, "structure": {"cell": {"a": 7.112, "b": 4.268, "c": 8.942, "beta": 108.22}, "sites": [["Ba", "2e", 0.1951, 0.25, 0.3864], ["Ba", "2e", 0.2118, 0.25, 0.9636], ["Zn", "2e", 0.5296, 0.25, 0.7511], ["Ge", "2e", 0.653, 0.25, 0.2947], ["O", "2e", 0.8272, 0.25, 0.8352]], "relaxed_in": "r²SCAN+rVV10", "starting_structure": "a calculated one from the Alexandria database"}, "ground_state": {"method": "r²SCAN+rVV10", "program": "our DFT code", "energy_above_hull_meV_per_atom": 92, "magnetic_order": "none"}, "notes_on_the_results": {"notes": ["The highest energy at which Ba 5p holds most of the states is −13.20 eV, and the next band begins 4.45 eV above that."]}, "run_times": {"this_property": ["Our DFT code, r²SCAN+rVV10 single point with density of states, 2 runs (10 atoms, 140 k-points, 728-point k-mesh for the density of states): 30 to 32 s each on 16 vCPUs (AMD EPYC).", "Of these, the runs added for the analysis of the shells (methods run: r²SCAN+rVV10) used 8.5 vCPU-minutes.", "Of these, the runs added for the analysis of the band edges (methods run: r²SCAN+rVV10) used 8.0 vCPU-minutes.", "A calculation may also rest on runs that weren't added for it."]}}